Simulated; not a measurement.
{"formula": "C32H24N2O2", "space_group": "P-1", "property": "spin–orbit splittings at the band edges", "method": {"name": "r²SCAN with spin–orbit coupling", "program": "dft", "known_error": "In our tests on 11 semiconductors with no atom heavier than tellurium, r²SCAN's split-off energies were typically 5% under the measured ones (in Carrier and Wei, arXiv:cond-mat/0403409), while its gaps are usually too narrow, and its spin splittings have had only one test against measurement (Sakano et al., arXiv:1205.3005)."}, "notes": ["The bands, and so the gap, were made self-consistent with spin–orbit coupling, with no atom moved.", "The crystal has an inversion, which with time reversal keeps every level twofold, so no band's spins are split.", "Coordinates of k are in the reciprocal axes of the conventional cell.", "The remaining notes are on the crystal's structure and ground state.", "In a crystal of molecules, the gap in r²SCAN+rVV10 was typically 35 to 45% narrower than by G₀W₀ in our tests."], "structure": {"cell": {"a": 8.543, "b": 8.901, "c": 8.975, "alpha": 61.38, "beta": 66.47, "gamma": 69.39}, "sites": [["C", "2i", 0.0018, 0.2244, 0.2605], ["C", "2i", 0.048, 0.3614, 0.2548], ["C", "2i", 0.084, 0.1667, 0.1213], ["C", "2i", 0.1554, 0.6521, 0.4689], ["C", "2i", 0.1773, 0.4475, 0.1039], ["C", "2i", 0.2004, 0.1662, 0.748], ["C", "2i", 0.2155, 0.2391, 0.9775], ["C", "2i", 0.2628, 0.3831, 0.9669], ["C", "2i", 0.2786, 0.1006, 0.6171], ["C", "2i", 0.2998, 0.172, 0.8362], ["C", "2i", 0.3255, 0.6719, 0.9553], ["C", "2i", 0.3867, 0.475, 0.8201], ["C", "2i", 0.4189, 0.6183, 0.8141], ["C", "2i", 0.443, 0.9584, 0.3411], ["C", "2i", 0.4586, 0.0354, 0.5695], ["C", "2i", 0.4798, 0.11, 0.7875], ["H", "2i", 0.0424, 0.0609, 0.1282], ["H", "2i", 0.1009, 0.8372, 0.6301], ["H", "2i", 0.0614, 0.2199, 0.7795], ["H", "2i", 0.1094, 0.7925, 0.4013], ["H", "2i", 0.188, 0.588, 0.3801], ["H", "2i", 0.1967, 0.103, 0.5496], ["H", "2i", 0.2685, 0.6337, 0.5089], ["H", "2i", 0.304, 0.0096, 0.3686], ["H", "2i", 0.3481, 0.7866, 0.9517], ["H", "2i", 0.4553, 0.4317, 0.7124], ["H", "2i", 0.4395, 0.8884, 0.1458], ["H", "2i", 0.5151, 0.6886, 0.7035], ["O", "2i", 0.0214, 0.5751, 0.6183], ["N", "2i", 0.2095, 0.5902, 0.0958]], "relaxed_in": "r²SCAN+rVV10", "starting_structure": "a measured one from the Crystallography Open Database"}, "values": {"r²SCAN_gap_without_the_coupling_eV": 2.57, "r²SCAN_gap_with_the_coupling_eV": 2.57, "valence_top_at": "near k = (0.5, −0.12, 0.13)", "conduction_bottom_at": "Γ", "valence_spin_splitting_meV": 0, "valence_spin_splitting_coefficient_α_eV_Å": 0, "conduction_spin_splitting_meV": 0, "conduction_spin_splitting_coefficient_α_eV_Å": 0}, "ground_state": {"method": "r²SCAN+rVV10", "program": "dft", "energy_above_hull_meV_per_atom": 197, "magnetic_order": "none"}, "notes_on_the_results": {"notes": ["Without the coupling, neither edge is a threefold level that lies clear of the other bands, so no split-off energy is given."]}, "run_times": {"this_property": ["r²SCAN single point, 2 runs (60 atoms): 6 s (3×3×3 k-mesh) and 15 s (80 k-points) on 16 vCPUs.", "r²SCAN single point with band energies, 3 runs (60 atoms, 3×3×3 k-mesh): from 13 s (bands at 15 k-points) to 27 s (bands at 92 k-points) on 16 vCPUs (Intel Xeon), summing to 64 s.", "r²SCAN+SOC single point with band energies (60 atoms, 3×3×3 k-mesh, with a search for the band edges over many further k-points): 77 s on 16 vCPUs (Intel Xeon).", "Together these used 43 vCPU-minutes."]}}